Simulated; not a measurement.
{"formula": "NaVSe2", "space_group": "R-3m", "property": "dielectric response", "method": {"name": "r²SCAN+U (U = 1 eV on V) finite displacements for the vibrations and the Born charges, by forces and Berry phases, and HSE06 perturbation theory for the electronic permittivity, at 0 K, in its magnetic order and averaged over that order's domains", "program": "dft", "known_error": "In our tests of this method on magnetic insulators in which HSE06 gave a value, most of them with a U, the electronic permittivity was typically 5% from the measured one (12 crystals, whose mean errors reached 10%), and the static one typically 7% (15, many measured at room temperature, whose mean errors reached 21%)."}, "notes": ["HSE06, or a U, can also open a gap in a crystal that is really a metal, and an insulator's response then doesn't apply to it.", "The indices and the reflectance, at normal incidence, hold well below the gap and above the vibrations, and the polarisability is by Clausius and Mossotti's relation. A single permittivity is a mean over directions, and the single index and the reflectance follow from the mean electronic permittivity. The principal indices are listed lowest first, and the birefringence is their spread.", "Tensors have x along a and y in the plane of a and b, and a Born tensor is that of the atom at its site's listed position, with a row for each direction of the field.", "The listed frequencies are harmonic, at Γ and transverse, with each degenerate set given once. Stability away from Γ wasn't calculated.", "The remaining notes are on the crystal's structure and ground state.", "Without a U, r²SCAN can turn an insulating sulfide or selenide with moments into a metal, as r²SCAN did GaV₄S₈ in our tests, though most such metals had no gap in HSE06 either.", "r²SCAN can give a metal moments that are too large, or that the real one lacks, and can choose the wrong order."], "caution": "Some of these results are doubtful; see the notes after them.", "values": {"static_permittivity": 16.6, "electronic_permittivity": 7.69, "ionic_permittivity": 8.91, "refractive_index": 2.77, "principal_refractive_indices": [2.234, 3.007, 3.007], "birefringence": 0.773, "reflectance_below_the_gap": 0.221, "electronic_polarisability_Å3_per_formula_unit": 14.0, "static_permittivity_tensor": [[20.8, 0, 0], [0, 20.8, 0], [0, 0, 8.24]], "electronic_permittivity_tensor": [[9.04, 0, 0], [0, 9.04, 0], [0, 0, 4.99]], "born_charges_e": [{"site": "Na", "mean": 1.31, "tensor": [[1.05, 0, 0], [0, 1.05, 0], [0, 0, 1.83]]}, {"site": "V", "mean": 3.35, "tensor": [[4.65, 0, 0], [0, 4.65, 0], [0, 0, 0.74]]}, {"site": "Se", "mean": -2.33, "tensor": [[-2.85, 0, 0], [0, -2.85, 0], [0, 0, -1.29]]}], "infrared_active_frequencies_cm-1": [131, 182, 184, 285], "permittivity_that_each_adds": [0.15, 1.03, 7.68, 0.05], "other_optical_frequencies_cm-1": [138, 185], "highest_polar_longitudinal_frequency_cm-1": 292}, "structure": {"cell": {"a": 3.754, "c": 20.597}, "sites": [["Na", "3a", 0, 0, 0], ["V", "3b", 0, 0, 0.5], ["Se", "6c", 0, 0, 0.2361]], "relaxed_in": "r²SCAN", "starting_structure": "a calculated one from the Materials Project"}, "ground_state": {"method": "r²SCAN", "program": "dft", "energy_above_hull_meV_per_atom": 0, "magnetic_order": "ferromagnetic", "kind_of_order_is_decided_in_this_method": false}, "notes_on_the_results": {"notes": ["Those differ slightly, which adds to the error of any difference between the runs, and can by itself fail a check.", "In r²SCAN the gap is under 0.3 eV, so the crystal was relaxed again in r²SCAN+U, with a U of 1 eV on V. These results are for that crystal, and the structure that is given is the one from which it began. The new cell is 1.2% larger, and its gap on the k-mesh is 0.36 eV.", "Perturbation theory here doesn't take r²SCAN with spin, so the electronic permittivity is HSE06's, on the same structure. The field's first k-mesh was too coarse, so HSE06's response is from a finer one.", "Of the 8.91 that the ions add to the mean permittivity, 7.68 comes from the vibration at 184 cm⁻¹ (kinetic energy 68% V and 29% Se) and 1.03 from that at 182 cm⁻¹ (89% Na and 11% Se). The lowest vibration that adds 0.1 or more is at 131 cm⁻¹ (87% Na), and adds 0.15. The polar vibrations' mean frequency, weighted by what each adds and taken over inverse squares, is 183 cm⁻¹.", "The lowest optical vibration's kinetic energy is 87% Na, and the highest one's 78% V and 21% Se.", "The crystal has no gap in r²SCAN, and a separate run found one of 0.86 eV in HSE06.", "Where the gap without exact exchange is narrow or closed, as it is here, HSE06's electronic permittivity can be far off.", "The structure's symmetry forbids piezoelectricity.", "A comparison in PBEsol, with a U of 2.4 eV on V, on the crystal relaxed again, gave no result. In PBEsol+U the least direct gap is only 0.15 eV, under our limit of 0.3 eV, below which the response to a field may not be converged. That relaxation, and any run in PBEsol with phonons or Berry phases, count in this record's times, but not in its values.", "The remaining notes are on the crystal's structure and ground state.", "The magnetic order is undecided, since an order that lay near or below parallel spins in rougher runs has no final run on this structure.", "A distortion to a lower symmetry strains the crystal by up to 1.4%, which is averaged out in the structure that is given."]}, "run_times": {"this_property": ["r²SCAN+U single point, 5 runs (spin-polarised): from 9 s (8 atoms, 36 k-points, light settings) to 52 s (8 atoms, 60 k-points) on 4 vCPUs, summing to 1.8 min.", "r²SCAN+U single point, 2 runs (8 atoms, spin-polarised): 14 s (240 k-points) and 16 s (288 k-points) on 16 vCPUs (AMD EPYC).", "r²SCAN+U search for the lowest filling of the orbitals, 2 runs (8 atoms, 16 k-points, spin-polarised, light settings): 11 s to 3.0 min each on 4 vCPUs (AMD EPYC).", "r²SCAN+U relaxation (8 atoms, 135 k-points, spin-polarised, 5 steps): 16 s on 16 vCPUs (AMD EPYC).", "r²SCAN+U single point with band energies (4 atoms, 500 k-points, bands at 379 k-points, spin-polarised): 10 s on 16 vCPUs (AMD EPYC).", "r²SCAN+U single point with band energies, 2 runs (4 atoms, 500 k-points, spin-polarised): 23 s (bands at 26 k-points) and 23 s (bands at 10 k-points) on 4 vCPUs (Intel Xeon).", "r²SCAN+U finite-difference Γ-point phonons with their ground state (4 atoms, 500 k-points, spin-polarised): 2.2 min on 16 vCPUs (AMD EPYC).", "r²SCAN+U single point with Berry-phase polarisation, 9 runs (4 atoms, 10×10×10 k-mesh, spin-polarised): 19 to 54 s each on 16 vCPUs, summing to 5.1 min.", "HSE06 single point (4 atoms, 100 k-points, spin-polarised): 2.5 min on 16 vCPUs (AMD EPYC).", "HSE06 DFPT permittivity and Born charges with their ground state (4 atoms, 100 k-points, spin-polarised): 18 min on 16 vCPUs (AMD EPYC).", "PBEsol+U single point, 23 runs (spin-polarised): from 4 s (8 atoms, 36 k-points, light settings) to 55 s (8 atoms, 60 k-points) on 4 vCPUs, summing to 5.4 min.", "PBEsol+U search for the lowest filling of the orbitals, 3 runs (8 atoms, 16 k-points, spin-polarised, light settings): 3 to 99 s each on 4 vCPUs (AMD EPYC), summing to 1.8 min.", "PBEsol+U single point with band energies, 5 runs (4 atoms, 500 k-points, spin-polarised): from 12 s (bands at 17 k-points) to 33 s (bands at 418 k-points) on 4 vCPUs (AMD EPYC), summing to 1.7 min.", "HSE06 DFPT permittivity and Born charges with their ground state (4 atoms, 405 k-points, further k-points of its own for the field's response, spin-polarised): 32 min on 32 vCPUs (AMD EPYC).", "PBEsol+U relaxation (8 atoms, 135 k-points, spin-polarised, 6 steps): 12 s on 16 vCPUs (AMD EPYC).", "Together these used 26 vCPU-hours."]}}